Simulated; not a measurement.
{"formula": "Fe5Al6", "space_group": "Immm", "property": "magnetic ground state among collinear orders", "method": {"name": "r²SCAN", "program": "dft", "known_error": "On metals of V to Ni other than oxides and halides in our tests, it told rightly whether a magnet has a net moment or is an antiferromagnet in 82 of 96, made strong magnets' net moments 14% too large on average, and gave moments to 13 of 22 that have no magnetic order. Its competing phases and elements may have used one too. Put on one zero, their energies agreed within 0.13 meV per atom in nine of ten, but about one magnetic run in fifty ended in another state."}, "notes": ["The moments are spins alone, and a site's is that within a sphere whose radius is about 0.4 of its atom's shortest bond.", "A label such as Fe1 counts that element's sites, in the structure's order.", "r²SCAN puts the magnetic metals Cr, Fe and Co too low in energy beside many of their compounds, so one that has been made can seem unstable, most of all where that element is among its competing phases.", "r²SCAN can give a metal moments that are too large, or that the real one lacks, and can choose the wrong order."], "caution": "Some of these results are doubtful; see the notes after them.", "structure": {"cell": {"a": 3.947, "b": 6.46, "c": 11.449}, "sites": [["Fe", "2a", 0, 0, 0], ["Fe", "4i", 0, 0, 0.3117], ["Fe", "4j", 0.5, 0, 0.1483], ["Al", "4h", 0, 0.2058, 0.5], ["Al", "8l", 0, 0.2752, 0.1626]], "relaxed_in": "r²SCAN", "starting_structure": "a calculated one from the Alexandria database"}, "values": {"magnetic_order": "antiferromagnetic", "kind_of_order_is_decided_in_this_method": true, "net_moment_μB_per_formula_unit": 0.0, "site_moments_μB": {"Fe1": [2.43, -2.43], "Fe2": [1.78, -1.78], "Fe3": [2.47, -2.47], "Al1": [0.03, -0.03], "Al2": [0.05, -0.05, 0.0]}, "list_of_orders": [{"order": "the ground state's order (spins opposed in none of the Fe1–Fe3 pairs at 2.60 Å, none of the Fe2–Fe3 pairs at 2.74 Å and half at 3.27 Å)", "energy_meV_per_magnetic_atom": -6.5}, {"order": "parallel spins", "energy_meV_per_magnetic_atom": 0}, {"order": "spins opposed in none of the Fe1–Fe3 pairs at 2.60 Å, none of the Fe2–Fe3 pairs at 2.74 Å and all at 3.27 Å", "energy_meV_per_magnetic_atom": 16.2}, {"order": "spins opposed in all of the Fe1–Fe3 pairs at 2.60 Å, none of the Fe2–Fe3 pairs at 2.74 Å and none at 3.27 Å", "energy_meV_per_magnetic_atom": 107}]}, "ground_state": {"method": "r²SCAN", "program": "dft", "energy_above_hull_meV_per_atom": 48}, "notes_on_the_results": {"notes": ["By their coarse meshes of k-points, the list's energies can be several meV off.", "Spins are parallel out to 2.72 Å, and opposed in half of the Fe2–Fe3 pairs at 3.26 Å and in none of the Fe3–Fe3 pairs at 3.39 Å.", "This is the lowest state found from 35 collinear starts. The list's distances and energies, per Fe, are from rougher runs with fewer k-points, on the structure relaxed from parallel spins. With the two compared states relaxed and with the full k-points, this state lies 17.2 meV per Fe below parallel spins. The list leaves out further states, from +37 up.", "In its magnetic order, a distortion shifts atoms by up to 0.03 Å, which is averaged out in the structure that is given."]}}